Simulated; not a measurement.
{"material": "amorphous Si₉₁Ca₉ oxynitride with 52% N", "family": "silicate glasses and oxynitrides", "design": {"base": "Si", "second": "Ca", "second_percent": 9, "third": null, "third_percent": 0, "fourth": null, "fourth_percent": 0, "nitrogen": 52}, "nominal_atomic_percent": {"Ca": 3.58, "N": 31.33, "O": 28.92, "Si": 36.17}, "method": "One cell of this glass, which learned potentials quenched from the melt and DFT then relaxed. One cell's values scatter about the glass's. Springs kept the hot anions from pairing. So fast a quench leaves more disorder than a real glass has, and the composition may really crystallise or unmix. VASP then calculated the cells in r²SCAN+rVV10 at one k-point, without spin. A cell counts as relaxed if no force is over 0.15 eV/Å. A learned potential proposes how the ions follow a strain or a field, and directions in which it slides are pinned. That can leave one cell's modulus a fifth too high. The moduli are Voigt's averages, an upper bound. Neighbours are counted within 1.32 times the cation's usual distance to its three nearest anions, and their means are over the cations. The mean bond length averages each kind of bond's median. The formation energy is from the elements' crystals and molecules, whose runs had their own cutoff and k-meshes, with no correction. The electrons' responses are plain r²SCAN's. The spectrum is of independent electrons on a finer mesh, with the empty bands raised by HSE06's shift. Tauc's line is fitted where α is 30,000 to 200,000 per cm, and no gap is given where it ends well below the cells' lowest transitions. The index is at 633 nm, from ε∞ in a finite field, with that spectrum's dispersion.", "check_against_measurements": {"summary": "Against measurements on dense films and bulk glasses of oxides and oxynitrides, this method's mean error, and its root-mean-square error in a change, were: density 1% low and 5% (45 cases); Young's modulus 18% low and 21% (29 cases); index 1% high and 3% (34 cases); dielectric constant κ 3% low and 37% (76 cases); Tauc gap 13% low and 23% (31 cases, and 1 with no value). Over amorphous materials of all sorts, they were 1% high and 2% for 50 bond lengths, and 1% high and 13% for 53 coordination numbers. No formation energy or thermal conductivity was compared.", "properties": {"density": {"bar": "met", "least_change_taken_as_resolved": "12%"}, "Young's modulus": {"bar": "missed, with an error in a change of 21% (23% among films), against a bar of 11% and 64% for predicting no change", "least_change_taken_as_resolved": "26%"}, "refractive index": {"bar": "missed, with an error in a change of 4.1% among films, against a bar of 3.5% and 19% for predicting no change", "least_change_taken_as_resolved": "7%"}, "dielectric constant κ": {"bar": "missed, with an error in a change of 37% (45% among films), against a bar of 15% and 90% for predicting no change", "least_change_taken_as_resolved": "57%"}, "Tauc gap": {"bar": "missed, with an error in a change of 23%, against a bar of 9% and 39% for predicting no change", "least_change_taken_as_resolved": "26%"}, "mean bond length": {"bar": "missed, with an error in a change of 2.7% among films, against a bar of 2% and 22% for predicting no change", "least_change_taken_as_resolved": "4%"}, "mean coordination number": {"bar": "missed, with an error in a change of 13% (15% among films), against a bar of 10% and 69% for predicting no change", "least_change_taken_as_resolved": "17%"}}}, "atoms_in_the_cell": {"Ca": 4, "N": 32, "O": 30, "Si": 37}, "density_g_per_cm3": 2.853, "youngs_modulus_gpa": 162.269, "mean_coordination": 4.146, "mean_bond_length_angstrom": 1.803, "formation_energy_ev_per_atom": -1.97, "static_dielectric_constant": 7.377, "refractive_index": 1.803, "tauc_gap_ev": 5.307, "bulk_modulus_gpa": 112.978, "shear_modulus_gpa": 64.361, "electronic_dielectric_constant": 3.181, "hse06_gap_between_levels_at_gamma_ev": 4.721, "failures": [], "structure_from_the_learned_potential": {"cubic_cell_side_angstrom": 10.736, "positions_angstrom": {"Ca": [[5.647, 0.672, 1.024], [9.654, 6.026, 9.43], [4.836, 0.256, 7.642], [9.042, 8.151, 1.406]], "N": [[9.33, 6.499, 2.978], [4.662, 7.261, 6.068], [2.228, 10.1, 9.159], [4.985, 1.737, 9.513], [8.499, 4.78, 7.277], [9.135, 3.895, 1.937], [5.818, 2.936, 4.112], [3.705, 7.663, 8.954], [6.507, 6.351, 8.597], [6.082, 8.557, 4.488], [9.312, 3.499, 9.701], [9.812, 0.454, 5.077], [0.749, 4.638, 3.425], [0.388, 8.551, 7.634], [4.506, 4.459, 1.977], [7.082, 2.537, 0.463], [1.264, 0.419, 6.732], [6.599, 9.137, 1.667], [1.217, 7.398, 2.85], [1.631, 0.633, 0.778], [5.576, 6.74, 0.683], [1.335, 2.436, 2.463], [3.416, 3.569, 4.441], [0.72, 1.864, 9.135], [5.115, 4.41, 10.127], [10.397, 6.319, 5.521], [2.072, 6.356, 6.983], [2.877, 3.149, 10.642], [8.744, 8.062, 8.993], [3.955, 1.793, 2.142], [1.35, 10.46, 3.673], [7.403, 6.526, 6.006]], "O": [[7.689, 5.219, 10.732], [0.826, 4.731, 8.929], [6.951, 3.254, 8.53], [0.544, 3.877, 0.544], [8.086, 1.645, 3.428], [3.376, 8.807, 3.943], [4.288, 9.368, 0.286], [1.336, 3.435, 6.92], [4.6, 6.687, 3.281], [10.372, 10.163, 9.752], [7.28, 0.952, 5.776], [6.597, 8.8, 7.265], [2.039, 8.336, 0.448], [8.95, 10.315, 7.496], [8.353, 9.683, 3.45], [9.126, 2.125, 7.251], [3.372, 4.222, 8.259], [10.039, 0.492, 2.22], [6.012, 0.259, 3.523], [3.001, 1.756, 8.076], [0.003, 6.749, 0.491], [1.044, 2.168, 4.894], [5.612, 4.461, 6.449], [4.79, 1.901, 6.305], [6.361, 8.812, 9.8], [1.129, 8.395, 5.23], [8.594, 4.501, 4.579], [3.003, 9.05, 6.832], [2.593, 5.793, 0.687], [6.895, 5.414, 2.72]], "Si": [[8.287, 3.671, 0.435], [6.79, 5.36, 7.17], [6.71, 1.524, 4.305], [3.482, 7.483, 7.332], [3.081, 8.783, 10.005], [8.439, 5.087, 3.047], [1.956, 4.774, 7.704], [0.915, 0.685, 2.319], [8.852, 5.589, 5.776], [5.444, 5.857, 2.203], [0.102, 3.752, 2.081], [3.697, 2.796, 9.133], [1.485, 1.923, 7.57], [1.773, 8.747, 3.791], [0.721, 7.33, 6.406], [4.535, 7.807, 4.42], [3.696, 4.577, 0.479], [2.634, 2.037, 1.18], [0.085, 6.272, 3.707], [4.855, 3.272, 5.545], [6.179, 5.719, 10.16], [6.71, 9.515, 3.264], [8.53, 3.323, 8.161], [8.786, 0.766, 6.42], [6.087, 2.912, 9.914], [0.274, 3.391, 9.777], [5.654, 8.453, 0.492], [1.784, 3.32, 4.023], [9.759, 9.26, 8.469], [6.337, 7.814, 5.979], [1.712, 9.698, 7.569], [1.476, 6.967, 1.091], [1.019, 0.317, 9.946], [7.119, 8.005, 8.631], [9.085, 0.396, 3.542], [0.764, 0.583, 5.107], [4.461, 3.123, 3.046]]}}, "structure_relaxed_by_dft": {"cubic_cell_side_angstrom": 10.738, "positions_angstrom": {"Ca": [[5.659, 0.667, 1.015], [9.659, 6.022, 9.45], [4.804, 0.26, 7.664], [9.066, 8.147, 1.418]], "N": [[9.323, 6.501, 2.983], [4.666, 7.276, 6.068], [2.234, 10.109, 9.154], [4.982, 1.734, 9.533], [8.508, 4.773, 7.278], [9.142, 3.905, 1.935], [5.812, 2.92, 4.119], [3.703, 7.664, 8.96], [6.507, 6.351, 8.598], [6.098, 8.548, 4.477], [9.315, 3.496, 9.699], [9.808, 0.433, 5.086], [0.756, 4.655, 3.418], [0.376, 8.558, 7.633], [4.507, 4.452, 1.98], [7.094, 2.531, 0.462], [1.274, 0.426, 6.729], [6.603, 9.133, 1.655], [1.217, 7.411, 2.847], [1.624, 0.649, 0.772], [5.571, 6.732, 0.688], [1.35, 2.449, 2.464], [3.414, 3.556, 4.446], [0.724, 1.862, 9.131], [5.118, 4.401, 10.13], [10.396, 6.335, 5.516], [2.071, 6.362, 6.978], [2.881, 3.161, 10.644], [8.742, 8.058, 9.022], [3.962, 1.781, 2.136], [1.358, 10.474, 3.678], [7.417, 6.532, 6.021]], "O": [[7.69, 5.218, 10.736], [0.819, 4.73, 8.917], [6.949, 3.259, 8.533], [0.538, 3.868, 0.539], [8.091, 1.641, 3.429], [3.388, 8.822, 3.934], [4.276, 9.366, 0.299], [1.348, 3.442, 6.909], [4.588, 6.692, 3.278], [10.383, 10.154, 9.762], [7.275, 0.931, 5.776], [6.607, 8.8, 7.267], [2.024, 8.349, 0.44], [8.94, 10.313, 7.517], [8.364, 9.677, 3.43], [9.12, 2.119, 7.248], [3.375, 4.242, 8.264], [10.051, 0.497, 2.224], [6.017, 0.252, 3.511], [3.01, 1.774, 8.076], [0.007, 6.737, 0.5], [1.009, 2.18, 4.882], [5.622, 4.472, 6.441], [4.806, 1.914, 6.335], [6.338, 8.803, 9.798], [1.141, 8.402, 5.227], [8.602, 4.498, 4.579], [3.0, 9.049, 6.836], [2.603, 5.805, 0.696], [6.887, 5.407, 2.735]], "Si": [[8.296, 3.669, 0.434], [6.801, 5.359, 7.176], [6.711, 1.516, 4.305], [3.481, 7.485, 7.334], [3.076, 8.787, 10.001], [8.437, 5.086, 3.049], [1.96, 4.785, 7.699], [0.926, 0.697, 2.32], [8.856, 5.59, 5.776], [5.438, 5.851, 2.21], [0.106, 3.762, 2.08], [3.708, 2.811, 9.136], [1.494, 1.93, 7.569], [1.781, 8.762, 3.79], [0.72, 7.343, 6.404], [4.539, 7.812, 4.419], [3.703, 4.583, 0.479], [2.643, 2.042, 1.174], [0.079, 6.287, 3.704], [4.856, 3.274, 5.547], [6.179, 5.717, 10.16], [6.718, 9.51, 3.254], [8.532, 3.32, 8.162], [8.78, 0.752, 6.426], [6.092, 2.901, 9.921], [0.278, 3.386, 9.773], [5.644, 8.447, 0.493], [1.776, 3.334, 4.03], [9.756, 9.256, 8.485], [6.344, 7.818, 5.978], [1.707, 9.702, 7.568], [1.482, 6.977, 1.096], [1.022, 0.319, 9.943], [7.12, 8.004, 8.638], [9.091, 0.391, 3.544], [0.759, 0.593, 5.11], [4.459, 3.108, 3.046]]}}, "run_times": ["melt and quench on the learned potential PET-MAD-S 1.6 (with VASP's single points, to correct its pressure), 6 runs (101 to 103 atoms): 6,898 to 9,843 s each on 4 vCPUs (AMD EPYC).", "r²SCAN+rVV10 relaxation in VASP, 6 runs (101 to 103 atoms): 252 to 357 s each on 16 vCPUs (AMD EPYC, Intel Xeon).", "r²SCAN response to a field in VASP, 4 runs (101 to 103 atoms): 650 to 1,799 s each on 16 vCPUs (AMD EPYC, Intel Xeon).", "r²SCAN+rVV10 force constants in VASP, 4 runs (101 to 103 atoms): 482 to 606 s each on 16 vCPUs (AMD EPYC, Intel Xeon).", "r²SCAN+rVV10 elastic constants in VASP, 6 runs (101 to 103 atoms): 549 to 1,010 s each on 16 vCPUs (AMD EPYC, Intel Xeon).", "HSE06 levels in VASP, 4 runs (101 to 103 atoms): 96 to 153 s each on 16 vCPUs (AMD EPYC, Intel Xeon).", "r²SCAN optical spectrum in VASP, 4 runs (101 to 103 atoms): 388 to 566 s each on 16 vCPUs (AMD EPYC, Intel Xeon)."]}